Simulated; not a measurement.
{"formula": "Ba3ZnIrO6", "space_group": "C2/c", "property": "electronic permittivity and Born charges", "method": {"name": "HSE06 perturbation theory, with the ions held, on the structure from r²SCAN, in its magnetic order", "program": "dft", "known_error": "In our tests of HSE06 on 15 magnetic insulators, beside four in which it gave no value or didn't finish, the electronic permittivity was typically 6% from the measured one, and no crystal's mean error was much over 10%, except in two compounds of Eu, whose values were 20 and 51% too high, but no tested crystal had a moment on a 4d or 5d metal."}, "notes": ["The indices and the reflectance, at normal incidence, hold well below the gap and above the vibrations, and the polarisability is by Clausius and Mossotti's relation. A single permittivity is a mean over directions, and the single index and the reflectance follow from the mean electronic permittivity. The principal indices are listed lowest first, and the birefringence is their spread.", "Tensors have x along a and y in the plane of a and b, and a Born tensor is that of the atom at its site's listed position, with a row for each direction of the field. An element's sites are numbered in the structure's order.", "The structure's stability wasn't tested in HSE06.", "The values leave out spin–orbit coupling.", "The remaining notes are on the crystal's structure and ground state.", "The magnetic orders were compared without spin–orbit coupling, which is strong on Ir, and can change which is lowest.", "r²SCAN can choose the wrong magnetic order, or give one to a crystal that really has none."], "caution": "Some of these results are doubtful; see the notes after them.", "values": {"electronic_permittivity": 4.56, "refractive_index": 2.13, "principal_refractive_indices": [2.074, 2.089, 2.237], "birefringence": 0.164, "reflectance_below_the_gap": 0.131, "electronic_polarisability_Å3_per_formula_unit": 22.1, "electronic_permittivity_tensor": [[4.86, 0, 0.28], [0, 4.36, 0], [0.28, 0, 4.44]], "born_charges_e": [{"site": "Ba1", "mean": 2.94, "tensor": [[3.04, 0, -0.58], [0, 3.09, 0], [-0.52, 0, 2.68]]}, {"site": "Ba2", "mean": 2.91, "tensor": [[2.59, 0.3, -0.17], [0.36, 3.18, 0.41], [-0.18, 0.28, 2.96]]}, {"site": "Zn", "mean": 2.04, "tensor": [[2.72, 0, 1.08], [0, 1.4, 0], [1.0, 0, 2.01]]}, {"site": "Ir", "mean": 3.12, "tensor": [[4.05, -0.35, 0.4], [-0.34, 2.76, 0.82], [0.47, 0.91, 2.54]]}, {"site": "O1", "mean": -2.5, "tensor": [[-3.32, 0.73, 0.33], [0.75, -2.23, -0.29], [0.34, -0.39, -1.93]]}, {"site": "O2", "mean": -2.34, "tensor": [[-2.35, -0.56, -0.37], [-0.6, -2.79, -0.39], [-0.49, -0.44, -1.86]]}, {"site": "O3", "mean": -2.13, "tensor": [[-1.82, 0.02, -0.24], [-0.08, -1.79, 0.45], [-0.14, 0.47, -2.78]]}]}, "structure": {"cell": {"a": 9.39, "b": 10.051, "c": 7.258, "beta": 93.29}, "sites": [["Ba", "4e", 0, 0.1159, 0.25], ["Ba", "8f", 0.1812, 0.4338, 0.3951], ["Zn", "4e", 0, 0.7593, 0.25], ["Ir", "4c", 0.25, 0.25, 0], ["O", "8f", 0.0725, 0.3458, 0.0619], ["O", "8f", 0.1213, 0.0985, 0.9094], ["O", "8f", 0.2012, 0.3141, 0.7306]], "relaxed_in": "r²SCAN", "starting_structure": "a guess, made by putting other elements into another crystal's structure, and relaxing or resizing it with learned potentials"}, "ground_state": {"method": "r²SCAN", "program": "dft", "energy_above_hull_meV_per_atom": 0, "magnetic_order": "ferromagnetic", "kind_of_order_is_decided_in_this_method": false}, "notes_on_the_results": {"notes": ["Where the gap without exact exchange is narrow or closed, as it is here, HSE06's electronic permittivity can be far off.", "The remaining notes are on the crystal's structure and ground state.", "The crystal's relaxation began in space group R-3c with 22 atoms in the primitive cell, and didn't keep that symmetry.", "The magnetic order is undecided, since the lowest states are too close to rank with confidence.", "Without a U, the gap in r²SCAN of a compound with moments on an open d shell can be several times too narrow."]}, "run_times": {"this_property": ["HSE06 single point (22 atoms, 30 k-points, spin-polarised): 62 s on 16 vCPUs (AMD EPYC).", "HSE06 DFPT permittivity and Born charges with their ground state (22 atoms, 30 k-points, further k-points of its own for the field's response, spin-polarised): 16 min on 32 vCPUs (AMD EPYC).", "Together these used 8.8 vCPU-hours."]}}